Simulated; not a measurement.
{"formula": "CsPbBr3", "space_group": "Pnma", "property": "the elastic constants, and the bulk, shear and Young's moduli, in a hybrid", "method": {"name": "small strains in a hybrid, starting from the crystal as relaxed in r²SCAN0", "program": "dft", "run_in": "r²SCAN0", "as_run": ["The DFT code strained the relaxed crystal in r²SCAN0. Its stresses are corrected for a coarse k-mesh by runs of r²SCAN."], "in_general": "The crystal is strained slightly along each independent direction, in the hybrid that relaxed it and its own magnetic order. Each cell's atoms are relaxed on a coarse k-mesh, and r²SCAN's change of stress on a fine one corrects for that, except in a magnetic or correlated insulator, or where a strain nearly closes r²SCAN's gap. The moduli are Hill's means at 0 K. The DFT code relaxes the crystal and each strained cell's atoms, and gives the stresses. Our own scripts combine them and fit the constants."}, "notes": ["The DFT code strained the relaxed crystal in r²SCAN0. Its stresses are corrected for a coarse k-mesh by runs of r²SCAN."], "structure": {"cell": {"a": 8.439, "b": 11.78, "c": 8.113}, "sites": [["Cs", "4c", 0.0614, 0.25, 0.4816], ["Pb", "4a", 0, 0, 0], ["Br", "4c", 0.49, 0.25, 0.5698], ["Br", "8d", 0.2029, 0.5363, 0.6996]], "relaxed_in": "r²SCAN0", "starting_structure": "a measured one from the Crystallography Open Database"}, "values": {"bulk_modulus_in_GPa": 19, "shear_modulus_in_GPa": 7, "Young's_modulus_in_GPa": 19}, "notes_on_the_results": {"notes": ["Elastic constants in GPa (atoms relaxed under strains of about 1%, x along a and y in the plane of a and b): C₁₁ = 29.9, C₁₂ = 12.1, C₁₃ = 17.9, C₂₂ = 37.0, C₂₃ = 14.0, C₃₃ = 21.0, C₄₄ = 6.0, C₅₅ = 12.4, C₆₆ = 7.1.", "A polycrystal, by Hill's mean: bulk modulus 19.2 GPa, shear modulus 7.2 GPa, Young's modulus 19.2 GPa, Poisson's ratio 0.33.", "Held at the hybrid's lattice and not its own, and with its atoms relaxed, r²SCAN gives a bulk modulus of 19.4 GPa and a shear modulus of 7.0 GPa."]}, "run_times": {"this_calculation": ["r²SCAN relaxation in a fixed cell for the elastic constants, 7 runs (20 atoms, 24 k-points): from 27 s (5 steps) to 58 s (6 steps) on 16 vCPUs, summing to 4.0 min.", "r²SCAN0 relaxation in a fixed cell for the elastic constants, 6 runs (20 atoms, 4 k-points): from 4.8 min (4 steps) to 9.6 min (5 steps) on 16 vCPUs, summing to 38 min.", "r²SCAN single point for the elastic constants, 12 runs (20 atoms): from 6 s (4 k-points) to 17 s (24 k-points) on 4 vCPUs (AMD EPYC), summing to 2.2 min.", "Together these used 11 vCPU-hours."]}}